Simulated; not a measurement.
{"formula": "Y3RhSi3", "space_group": "C2/m", "property": "surface energy and work function", "of": {"face": "(0 0 1)", "terminations": ["Y, with Si at 0.12 Å beneath it as cut", "YSi, with YSi at 1.96 Å beneath it as cut"]}, "method": {"name": "r²SCAN on a slab", "program": "dft", "known_error": "In our r²SCAN tests, work functions were 0.2 eV too low on average and up to 0.7 (37 faces of 16 crystals), and five elements' mean surface energies within 21% of measurement; compounds' are untested."}, "notes": ["The surface stress is rough: in our test on one face of a metal, it went from 0.8 to 1.9 N/m with the mesh and the thickness.", "The cut breaks 17.9 Y–Si (2.93 to 3.03 Å), 13.4 Y–Y (3.49 to 3.68 Å) and 4.5 Si–Si (2.52 Å) bonds per nm², for the two new faces together.", "The slab's two sides differ, so its energy and stress are their means, and any pair of numbers is in the order of the terminations.", "The slab is bare and stoichiometric. A learned potential (PET-OMat) chose its cut and starting positions, from which r²SCAN relaxed it, with its middle held. A reconstruction may have been missed, and no other thickness was tried."], "caution": "The crystal's structure or ground state is in some doubt; see the notes after the results.", "structure": {"cell": {"a": 10.578, "b": 4.227, "c": 13.568, "beta": 110.87}, "sites": [["Y", "4i", 0.0228, 0, 0.376], ["Y", "4i", 0.1019, 0, 0.921], ["Y", "4i", 0.2433, 0, 0.2277], ["Rh", "4i", 0.2528, 0, 0.5834], ["Si", "4i", 0.3681, 0, 0.4562], ["Si", "4i", 0.3865, 0, 0.9243], ["Si", "4i", 0.4518, 0, 0.7628]], "relaxed_in": "r²SCAN", "starting_structure": "a calculated one from the Materials Project", "slab": {"atoms": 14, "thickness_A": 12.7, "surface_cell": {"a": 4.23, "b": 5.7, "gamma": 68.2}}}, "values": {"mean_surface_energy_J_per_m2": 1.29, "work_function_eV": [3.05, 3.0], "mean_tensile_surface_stress_averaged_over_directions_N_per_m": 1.7, "outer_atoms_move_out_from_slab_middle_A": [{"Y": 0.02}, {"Si": 0.02, "Y": 0.04}]}, "ground_state": {"method": "r²SCAN", "program": "dft", "energy_above_hull_meV_per_atom": 0, "magnetic_order": "none"}, "notes_on_the_results": {"notes": ["Another cut of this face gives 1.28 J/m², as the mean of its two sides.", "The remaining notes are on the crystal's structure and ground state.", "Learned potentials relaxed some other structures of this formula and put them higher, and DFT didn't calculate them, so one may still be lower."]}, "run_times": {"this_property": ["The learned potential PET-OMat, first guess at the structure, which DFT may not use (14 atoms): 12 s on 4 vCPUs (AMD EPYC).", "The learned potential PET-OMat, screening and relaxations of candidate slabs, 3 runs (at most 112 atoms): from 32 s (1 face) to 4.9 min (16 faces) on 16 vCPUs (AMD EPYC), summing to 6.0 min.", "r²SCAN relaxation in a fixed cell, 4 runs (cell with vacuum): from 19 s (14 atoms, 81 k-points, 5 steps) to 2.6 min (70 atoms, 12 k-points, 7 steps) on 16 vCPUs (AMD EPYC), summing to 4.1 min.", "r²SCAN single point, 7 runs: from 25 s (14 atoms, 169 k-points, cell with vacuum) to 97 s (70 atoms, 24 k-points, cell with vacuum) on 16 vCPUs (AMD EPYC), summing to 5.7 min.", "Together these used 4.2 vCPU-hours.", "These runs were for 4 cuts of its faces together."]}}